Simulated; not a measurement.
{"formula": "SmCo2In", "space_group": "Pmma", "property": "surface energy and work function", "of": {"face": "(1 0 0)", "terminations": ["Co, with SmCoIn at 1.26 Å beneath it as cut", "SmCoIn, with Co at 1.26 Å beneath it as cut"]}, "method": {"name": "r²SCAN on a slab", "program": "our DFT code", "known_error": "In our r²SCAN tests on four faces of Fe and Ni, work functions were 0.25 to 1.0 eV too low, and Fe's mean surface energy matched measurement; other magnets' are untested."}, "notes": ["The slab was started in the crystal's magnetic order, and no other was tried at the face.", "The surface stress is rough: in our test on one face of a metal, it went from 0.8 to 1.9 N/m with the mesh and the thickness.", "The moments are sizes, for each element's outermost atoms, however deep those lie. Each is within a sphere whose radius is about 0.4 of its atom's shortest bond, so a change in that bond at the face changes the value by that alone.", "The cut breaks 13.5 Co–Co (2.44 to 2.78 Å), 13.5 Sm–Co (2.99 to 3.22 Å), 13.5 Sm–In (3.25 Å), 3.4 Co–In (2.84 Å) and 3.4 In–In (3.42 Å) bonds per nm², for the two new faces together.", "The slab's two sides differ, so its energy and stress are their means, and any pair of numbers is in the order of the terminations.", "The slab is bare and stoichiometric. A learned potential (PET-OMat) chose its cut and starting positions, from which r²SCAN relaxed it, with its middle held. A reconstruction may have been missed, and no other thickness was tried.", "The remaining notes are on the crystal's structure and ground state.", "Sm is calculated as trivalent, with its 4f electrons held in the core, so their moment and levels are left out. Its PAW file is pslibrary's, regenerated with an added f projector that was set by agreement with VASP.", "r²SCAN puts the magnetic metals Cr, Fe and Co too low in energy beside many of their compounds, so one that has been made can seem unstable, most of all where that element is among its competing phases.", "r²SCAN can give a metal moments that are too large, or that the real one lacks, and can choose the wrong order."], "caution": "The crystal's structure or ground state is in some doubt; see the notes after the results.", "values": {"mean_surface_energy_J_per_m2": 1.39, "work_function_eV": [4.0, 3.57], "mean_tensile_surface_stress_averaged_over_directions_N_per_m": 1.9, "outer_atoms_move_out_from_slab_middle_A": [{"Co": -0.26}, {"Sm": 0.03, "Co": -0.24, "In": 0.23}], "moment_within_spheres_of_topmost_atoms_μB": [{"Co": 2.03}, {"Co": 1.74}], "their_moment_within_spheres_in_the_crystal_μB": [{"Co": 1.93}, {"Co": 1.77}]}, "structure": {"cell": {"a": 5.05, "b": 4.01, "c": 7.398}, "sites": [["Sm", "2e", 0.25, 0, 0.2942], ["Co", "2b", 0, 0.5, 0], ["Co", "2e", 0.25, 0, 0.9221], ["In", "2f", 0.25, 0.5, 0.656]], "relaxed_in": "r²SCAN", "starting_structure": "a calculated one from the Materials Project", "slab": {"atoms": 48, "thickness_A": 15.1, "surface_cell": {"a": 4.01, "b": 14.8, "gamma": 90.0}}}, "ground_state": {"method": "r²SCAN", "program": "our DFT code", "energy_above_hull_meV_per_atom": 43, "magnetic_order_without_4f_moments": "antiferromagnetic", "kind_of_order_is_decided_in_this_method": false}, "notes_on_the_results": {"notes": ["Another cut of this face gives 1.38 J/m².", "The remaining notes are on the crystal's structure and ground state.", "The magnetic order is undecided, since the lowest states are too close to rank with confidence."]}, "run_times": {"this_property": ["The learned potential PET-OMat, first guess at the structure, which DFT may not use (16 atoms): 8 s on 4 vCPUs (AMD EPYC).", "The learned potential PET-OMat, screening and relaxations of candidate slabs, 3 runs (at most 96 atoms): from 66 s (1 face) to 4.8 min (13 faces) on 16 vCPUs (AMD EPYC), summing to 7.7 min.", "Our DFT code, r²SCAN relaxation in a fixed cell, 4 runs (spin-polarised, cell with vacuum): from 60 s (16 atoms, 72 k-points, 4 steps) to 10 min (48 atoms, 27 k-points, 10 steps) on 16 vCPUs (AMD EPYC), summing to 19 min.", "Our DFT code, r²SCAN single point, 7 runs (spin-polarised): from 40 s (16 atoms, 770 k-points) to 10 min (48 atoms, 56 k-points, cell with vacuum) on 16 vCPUs (AMD EPYC), summing to 31 min.", "Together these used 15 vCPU-hours.", "These runs were for 4 cuts of its faces together."]}}